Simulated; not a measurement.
{"formula": "CuNiF5", "space_group": "P-1", "property": "magnetic ground state among collinear orders", "method": {"name": "r²SCAN+U (U = 3 eV on Cu and 2.4 eV on Ni)", "program": "dft", "known_error": "On oxides and halides with a U in our tests, it told rightly whether a magnet has a net moment or is an antiferromagnet in 158 of 184, missed measured ordered moments by 0.3 μB on average, and gave an order to 10 of 11 that really have none. Its competing phases and elements may have used one too. Put on one zero, their energies agreed within 0.13 meV per atom in nine of ten, but about one magnetic run in fifty ended in another state."}, "notes": ["The moments are spins alone, and a site's is that within a sphere whose radius is about 0.4 of its atom's shortest bond.", "A label such as F1 counts that element's sites, in the structure's order.", "The polarisation is averaged over about 0.1 eV."], "caution": "Some of these results are doubtful; see the notes after them.", "values": {"magnetic_order": "ferromagnetic", "kind_of_order_is_decided_in_this_method": true, "net_moment_μB_per_formula_unit": 2.0, "magnetisation_T": 0.28, "site_moments_μB": {"Cu": 0.71, "Ni": 1.2, "F1": -0.04, "F3": 0.04}, "spin_polarisation_at_fermi_level_percent": 100, "whole_band_gap_of_the_insulating_spin_eV": 2.94, "list_of_orders": [{"order": "parallel spins", "energy_meV_per_magnetic_atom": 0}, {"order": "spins opposed in half of the Cu–Ni pairs at 3.43 Å, none at 3.56 Å, none of the Cu–Cu pairs at 3.71 Å and none of the Ni–Ni pairs at 3.71 Å", "energy_meV_per_magnetic_atom": 11.6}, {"order": "spins opposed in all of the Cu–Ni pairs at 3.43 Å, none at 3.56 Å, none of the Cu–Cu pairs at 3.71 Å and none of the Ni–Ni pairs at 3.71 Å", "energy_meV_per_magnetic_atom": 13.6}, {"order": "Cu opposed to Ni (spins opposed in all of the Cu–Ni pairs at 3.43 Å, all at 3.56 Å, none of the Cu–Cu pairs at 3.71 Å and none of the Ni–Ni pairs at 3.71 Å)", "energy_meV_per_magnetic_atom": 58}, {"order": "spins opposed in all of the Cu–Ni pairs at 3.43 Å, all at 3.56 Å, all of the Cu–Cu pairs at 3.71 Å and all of the Ni–Ni pairs at 3.71 Å (0.9 μB on Ni)", "energy_meV_per_magnetic_atom": 70}]}, "structure": {"cell": {"a": 3.711, "b": 4.749, "c": 5.114, "alpha": 92.05, "beta": 104.17, "gamma": 108.8}, "sites": [["Cu", "1a", 0, 0, 0], ["Ni", "1g", 0, 0.5, 0.5], ["F", "1h", 0.5, 0.5, 0.5], ["F", "2i", 0.0889, 0.8351, 0.324], ["F", "2i", 0.224, 0.754, 0.8481]], "relaxed_in": "r²SCAN+U (U = 3 eV on Cu and 2.4 eV on Ni)", "starting_structure": "a calculated one, made by putting other elements into a structure from the Materials Project or the Crystallography Open Database and relaxing it with the learned potential PET-OMat"}, "ground_state": {"method": "r²SCAN+U", "program": "dft", "energy_above_hull_meV_per_atom": 76}, "notes_on_the_results": {"notes": ["By their coarse meshes of k-points, the list's energies can be several meV off.", "The pairs that F bridges at over 140° are Cu–F–Ni at 3.55 Å (148°); and Ni–F–Ni at 3.71 Å (180°).", "This is the lowest state found from 19 collinear starts. The list's distances and energies, per Cu or Ni atom, are from rougher runs with fewer k-points, on the structure relaxed from parallel spins. An order that turns over less often, as with two layers up and two down, lies closer to parallel spins, at +11.6 meV per Cu or Ni atom in the rougher runs, but isn't counted as the best other state. The list leaves out further states, from +36 up.", "The electrons with a U may settle in several states, and this is the lowest that a search found in this cell.", "It is a half-metal, with its gap in the minority spin.", "The crystal comes out as a metal with its U, which suits insulators: a U favours moments, and an order of charges or orbitals that would open a gap can be missed."]}}